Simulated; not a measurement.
{"formula": "Zn6Ga2Al", "space_group": "C2/m", "property": "plasma frequency and Fermi velocity", "method": {"name": "r²SCAN", "program": "The DFT code and BoltzTraP2 26.3.1", "known_error": "In our tests on 28 metals, its plasma frequencies missed the measured ones by 13% in the median and were mostly too high, most of all in the magnets Fe and FeSn, at 1.7 and 2.6 times the measured."}, "notes": ["BoltzTraP2 interpolated the bands from 2842 irreducible k-points. The sums over the Fermi surface are at 300 K, without spin–orbit coupling. The plasma frequency is Drude's, unscreened. All electrons are taken to have one mean free path λ, which isn't calculated. Correlations that make electrons heavier are left out."], "caution": "The crystal's structure or ground state is in some doubt; see the notes after the results.", "values": {"plasma_frequency_eV": 6.89, "rms_fermi_velocity_1e5_m_per_s": 10.6, "resistivity_times_mean_free_path_1e-16_ohm_m2": 11.8, "lowest_plasma_frequency_eV": 6.56, "highest_plasma_frequency_eV": 7.32, "resistivity_times_mean_free_path_along_best_axis_1e-16_ohm_m2": 10.7, "resistivity_times_mean_free_path_along_worst_axis_1e-16_ohm_m2": 12.7}, "structure": {"cell": {"a": 8.063, "b": 5.01, "c": 7.295, "beta": 89.39}, "sites": [["Zn", "4i", 0.2551, 0, 0.5058], ["Zn", "8j", 0.0106, 0.2496, 0.6847], ["Ga", "4i", 0.3322, 0, 0.9471], ["Al", "2a", 0, 0, 0]], "relaxed_in": "r²SCAN", "starting_structure": "a calculated one from the Alexandria database"}, "ground_state": {"method": "r²SCAN", "program": "dft", "energy_above_hull_meV_per_atom": 73, "magnetic_order": "none"}, "notes_on_the_results": {"notes": ["The plasma frequency is 7.32 eV along b, 6.77 at 11° from [101] and 6.56 at 17° from [10−1], with a root mean square of 6.89. On their own k-mesh, these sums have 0.26 states per eV and atom at the Fermi level.", "The resistivity times λ is 10.7 × 10⁻¹⁶ Ω m² along b, 12.2 at 5° from [101] and 12.7 along [10−1], with a harmonic mean of 11.8.", "The remaining notes are on the crystal's structure and ground state.", "The crystal's relaxation moved far from the starting structure.", "Another structure of this formula, one from Alexandria in space group P-1, lies 12 meV per atom below the crystal."]}, "run_times": {"this_property": ["r²SCAN single point with band energies, 8 runs (9 atoms, 288 k-points): from 13 s (bands at 139 k-points) to 39 s (bands at 1,421 k-points) on 16 vCPUs, summing to 3.2 min.", "BoltzTraP2, band interpolation and Boltzmann transport, 4 runs (9 atoms, 6 bands): from 12 s (139 irreducible k-points) to 45 s (2,842 irreducible k-points) on 4 vCPUs (AMD EPYC), summing to 81 s.", "Together these used 57 vCPU-minutes."]}}